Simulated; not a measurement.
{"formula": "CaGeO3", "space_group": "P-1", "property": "point defect", "of": {"defect": "interstitial Ge"}, "method": {"name": "HSE06 supercell at one k-point, with the atoms relaxed from where r²SCAN left them after a search in PBEsol, and corrected for its size, with r²SCAN's changes of energy in a larger supercell of 150 atoms", "program": "VASP 6.6.1, with our DFT code for the band gap and the permittivities, and pydefect 0.10.1 for the correction", "known_error": "This sort of defect wasn't checked systematically, but donors' levels deeper than 0.1 eV were 0.3 eV from measured ones on average, and anion vacancies' 0.5 eV; those tests had no larger supercell and no relaxation in the hybrid."}, "notes": ["Charges from +4 to 0 were calculated, in a supercell of 60 atoms whose images lie 9.7 Å apart. There, at one mean-value k-point, away from Γ, VASP relaxed 91 defect structures with PBEsol, and then, with r²SCAN, the best at each charge that the defect held. A relaxation stops, often at its first step in the second functional, once it is predicted to gain under 4 meV more in the first or 8 meV in the second, and that gain is counted. One that runs out of steps may have up to 50 meV left. The size correction (after Kumagai and Oba) uses a static permittivity of 7.3 to 8.2 by axis.", "Each charge's spin was chosen at a k-point that splits degenerate levels, and in PBEsol unless another came close there, so a higher one may be the true one. Only its likeliest places were calculated, so a lower one may have been missed. Only the nearest neighbours are listed, so longer bonds may be left out.", "The remaining notes are on the crystal's structure and ground state.", "A real form can lie above another if it is made at high pressure or temperature. DFT can also misrank two forms, as r²SCAN puts rutile above anatase, and hcp Co above bcc.", "The gap in r²SCAN is typically 20 to 30% too narrow, by our tests."], "caution": "Some of these results are doubtful; see the notes after them.", "structure": {"cell": {"a": 7.301, "b": 7.543, "c": 8.135, "alpha": 103.48, "beta": 94.69, "gamma": 90.11}, "sites": [["Ca", "2i", 0.0305, 0.2536, 0.0124], ["Ca", "2i", 0.2586, 0.9268, 0.7078], ["Ca", "2i", 0.2613, 0.426, 0.7084], ["Ge", "2i", 0.2221, 0.5558, 0.3223], ["Ge", "2i", 0.2251, 0.1063, 0.3184], ["Ge", "2i", 0.4466, 0.7738, 0.0945], ["O", "2i", 0.026, 0.5735, 0.192], ["O", "2i", 0.0278, 0.0239, 0.1883], ["O", "2i", 0.2252, 0.6373, 0.538], ["O", "2i", 0.2304, 0.1267, 0.5321], ["O", "2i", 0.2594, 0.3197, 0.2707], ["O", "2i", 0.2892, 0.7257, 0.9194], ["O", "2i", 0.3165, 0.2292, 0.904], ["O", "2i", 0.4186, 0.6296, 0.2387], ["O", "2i", 0.421, 0.9969, 0.2261]], "relaxed_in": "r²SCAN", "starting_structure": "a measured one from the Crystallography Open Database"}, "values": {"host_band_gap_eV": 5.49, "stable_charges": [4, 2, 0], "further_charges_may_be_stable": true, "transition_levels": [{"charges": "+4/+2", "above_valence_band_eV": 1.53, "below_conduction_band_eV": 3.96}, {"charges": "+2/0", "above_valence_band_eV": 3.95, "below_conduction_band_eV": 1.54}]}, "ground_state": {"method": "r²SCAN", "program": "our DFT code", "energy_above_hull_meV_per_atom": 12, "magnetic_order": "none"}, "notes_on_the_results": {"notes": ["VASP then relaxed the perfect cell and five of the defect's structures in HSE06, on the same lattice. The perfect cell's atoms moved by up to 0.02 Å, which gained 0.04 eV, and the defect's structures were given the same moves beforehand. The valence-band top is the perfect cell's highest level, moved by r²SCAN's step from its k-point to the true top. The gap of 5.49 eV is HSE06's by our DFT code on r²SCAN's structure, plus the 0.07 eV by which relaxing widened it at the cell's k-point.", "With r²SCAN, VASP also relaxed the states that are stable or nearly so in a larger supercell, of 150 atoms whose images lie 12.3 Å apart, and corrected them likewise. That changed their energies by +0.42 eV at +4, +0.16 eV at +3, +0.03 eV at +2, +0.20 eV at +1 and +0.11 eV at 0. HSE06 wasn't run in that cell, and its energies at those charges are given the same changes. A still larger cell might move a level by up to as much again, either way.", "As the Fermi level rises through the gap, the defect's charge goes from +4 to +2, then 0. (+4/+2) lies 1.53 eV above the valence-band top and 3.96 eV below the conduction-band bottom. It takes more than one electron at once (negative U), and there the charge +3 lies 0.24 eV higher. (+2/0) lies 3.95 eV above the valence-band top and 1.54 eV below the conduction-band bottom. It takes more than one electron at once (negative U), and there the charge +1 lies 0.54 eV higher. No negative state was found to be stable in the gap.", "Counting from the valence-band top, the study from r²SCAN's energies, in HSE06's gap of 5.42 eV on r²SCAN's structure, has (+4/+2) at 1.44 eV; (+2/0) at 3.84 eV.", "At a charge of +2, it has 3 O at 1.88 to 2.00 Å, and 4 O atoms have moved 0.8 to 1.0 Å off their sites. At a charge of 0, it has 3 O at 1.79 to 1.99 Å, and 3 O atoms have moved 1.0 to 1.3 Å off their sites. At a charge of +4, it has 5 O at 1.74 to 2.06 Å, and one O atom has moved 1.4 Å towards it.", "The defect's own relaxation in HSE06 gained 0.04 eV at +4, 0.04 eV at +3, 0.03 eV at +2, 0.03 eV at +1 and 0.05 eV at 0.", "The following capture's numbers are only for information, and aren't settled, since one of its two states isn't counted as stable. At a charge of +4 the defect can capture an electron from the conduction-band bottom, which frees 3.72 eV. The atoms then rearrange, by 36.3 amu^½ Å in mass-weighted distance, and give 2.08 eV to phonons, so the emission peaks at 1.64 eV. Of that relaxation, 0.28 eV is the correction for the cell's size, mostly for the ions' polarisation beyond it. The motion and its forces are only those within the cell. An atom moves by 1.5 Å or more, so that distance is too long if a like site lies nearer. By the forces that set off that motion, the phonons' mean energy is 22 meV, and so the Huang–Rhys factor is 95. That makes the band 0.50 eV wide at half its height in the cold, and 0.79 eV at 300 K. The two states' parabolas cross 0.32 eV up, which is the classical barrier to capture without light. Any error in HSE06's gap passes into these energies. This capture is at the level (+4/+3), 1.78 eV above the valence-band top and 3.72 eV below the conduction-band bottom. That isn't among the levels above, since the state at a charge of +3 misses being stable by 0.24 eV where it comes nearest. In that state, with one unpaired electron and 58% of the atoms' spin on one Ge and one O, it has 3 O at 1.81 to 1.91 Å, and 5 O atoms have moved 0.8 to 1.0 Å off their sites.", "At a charge of +4, +2 and 0 at least one starting structure didn't settle, or rearranged the whole cell, and is left out. No run was made at a negative charge, since the search stops where PBEsol shows no level of the defect's own for more electrons, so such a state isn't ruled out.", "HSE06 often makes so wide a gap too narrow, by a few tenths of an eV or, in the widest, by over 2 eV, so levels may lie further from one edge or both than is given, and one just inside the true gap may be missed.", "The remaining notes are on the crystal's structure and ground state.", "The crystal lies 12 meV per atom above another structure of this formula, one from the Materials Project in space group I4_1/a."]}, "run_times": {"this_property": ["Our DFT code, r²SCAN single point (30 atoms, 24 k-points): 8 s on 16 vCPUs (AMD EPYC).", "Our DFT code, HSE06 single point with band energies (30 atoms, 18 k-points, bands at 6 k-points): 3.8 min on 16 vCPUs (AMD EPYC).", "Our DFT code, r²SCAN single point with band energies (30 atoms, 48 k-points, bands at 4 k-points): 12 s on 16 vCPUs (AMD EPYC).", "Our DFT code, r²SCAN DFPT Γ-point phonons, permittivity and Born charges with their ground state (30 atoms, 24 k-points, further k-points of its own for the field's response): 2.0 min on 16 vCPUs (AMD EPYC).", "pydefect, finite-size charge corrections, 77 runs: 1 to 3 s each on 4 vCPUs (AMD EPYC), summing to 2.2 min.", "Its runs, timed or not, include those on the perfect crystal, and the semilocal search for the defect's structures."]}}